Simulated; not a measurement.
{"formula": "Li3Rh2NpSe6", "space_group": "C2/m", "property": "altermagnetism and spin splitting", "method": {"name": "r²SCAN", "program": "dft", "known_error": "Its classing of a given order agreed with a second analysis for all 137 antiferromagnets in our tests, so it is as sure as the calculated order and structure."}, "notes": ["These values belong to the calculated collinear order, which may well not be the real one, and another order would have others.", "The values leave out spin–orbit coupling.", "The remaining notes are on the crystal's structure and ground state.", "A partly filled 5f shell has several states in r²SCAN, and a calculation can end in one that is up to 0.1 eV per atom above the lowest, with another gap and another ranking of the magnetic orders.", "The moments on neptunium are the spins alone, without the orbital moment, which opposes the spin and is usually as large or larger. The real moments on neptunium, and their order, may be quite different, or they may vanish.", "r²SCAN puts the filled 5f levels of neptunium too high and the empty ones too low, so the real gap may be much wider than r²SCAN's.", "With spin–orbit coupling a gap in r²SCAN is usually too narrow, so it needn't be nearer the real one than the gap without.", "r²SCAN can choose the wrong magnetic order, or give one to a crystal that really has none."], "caution": "The crystal's structure or ground state is in some doubt; see the notes after the results.", "values": {"is_altermagnet": false, "largest_spin_moment_within_a_sphere_μB": 3.51}, "structure": {"cell": {"a": 6.485, "b": 11.206, "c": 6.866, "beta": 108.36}, "sites": [["Li", "2a", 0, 0, 0], ["Li", "4g", 0, 0.3395, 0], ["Rh", "4h", 0, 0.167, 0.5], ["Np", "2d", 0, 0.5, 0.5], ["Se", "4i", 0.2064, 0, 0.7354], ["Se", "8j", 0.2359, 0.1869, 0.2669]], "relaxed_in": "r²SCAN", "starting_structure": "a calculated one from the Alexandria database"}, "ground_state": {"method": "r²SCAN", "program": "dft", "energy_above_hull_meV_per_atom": 41, "magnetic_order": "antiferromagnetic"}, "notes_on_the_results": {"notes": ["In the calculated order, spins are opposed in 2/3 of the Np–Np pairs at 6.48 Å and in none at 6.87 Å. The real crystal's pattern can be another.", "It isn't an altermagnet, since a translation takes one spin's atoms to the other's, which makes the two spins' bands the same at every k-point. None of the orders that were searched is one.", "The remaining notes are on the crystal's structure and ground state.", "The ground state's band edges weren't searched for again with spin–orbit coupling, so its gap with that may be too wide."]}}